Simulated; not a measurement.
{"formula": "La2ZnRhO6", "space_group": "P2_1/c", "property": "surface energy and work function", "of": {"face": "(1 1 -3)", "termination": "O, with 3 O at 0.12 Å beneath it as cut"}, "method": {"name": "r²SCAN on a slab", "program": "dft", "known_error": "In our r²SCAN tests on four faces of Fe and Ni, work functions were 0.25 to 1.0 eV too low, and Fe's mean surface energy matched measurement; other magnets' are untested."}, "notes": ["The slab was started in the crystal's magnetic order, and no other was tried at the face.", "The surface stress is rough: in our test on one face of a metal, it went from 0.8 to 1.9 N/m with the mesh and the thickness.", "The moments are sizes, for each element's outermost atoms, however deep those lie. Each is within a sphere whose radius is about 0.4 of its atom's shortest bond, so a change in that bond at the face changes the value by that alone.", "The cut breaks 13.4 La–O (2.44 to 2.78 Å), 4.5 Rh–O (1.98 Å) and 4.5 Zn–O (2.06 to 2.11 Å) bonds per nm², for the two new faces together.", "The slab is bare and stoichiometric. A learned potential (PET-OMat) chose its cut and starting positions, from which r²SCAN relaxed it. A reconstruction may have been missed, and no other thickness was tried.", "The remaining notes are on the crystal's structure and ground state.", "r²SCAN can choose the wrong magnetic order, or give one to a crystal that really has none."], "caution": "The crystal's structure or ground state is in some doubt; see the notes after the results.", "structure": {"cell": {"a": 5.586, "b": 5.672, "c": 9.612, "beta": 125.11}, "sites": [["La", "4e", 0.2369, 0.0471, 0.7486], ["Zn", "2a", 0, 0, 0], ["Rh", "2d", 0.5, 0, 0.5], ["O", "4e", 0.1604, 0.2066, 0.4527], ["O", "4e", 0.2572, 0.7153, 0.4559], ["O", "4e", 0.3394, 0.0186, 0.2549]], "relaxed_in": "r²SCAN", "starting_structure": "a measured one from the Crystallography Open Database", "slab": {"atoms": 80, "thickness_A": 11.2, "surface_cell": {"a": 7.96, "b": 11.22, "gamma": 89.6}}}, "values": {"surface_energy_J_per_m2": 1.26, "work_function_eV": 5.2, "tensile_surface_stress_averaged_over_directions_N_per_m": 1.5, "outer_atoms_move_out_from_slab_middle_A": {"O": -0.38}, "moment_within_spheres_of_topmost_atoms_μB": {"Rh": 0.54}, "their_moment_within_spheres_in_the_crystal_μB": {"Rh": 0.52}}, "ground_state": {"method": "r²SCAN", "program": "dft", "energy_above_hull_meV_per_atom": 0, "magnetic_order": "ferromagnetic", "kind_of_order_is_decided_in_this_method": false}, "notes_on_the_results": {"notes": ["Another cut of this face gives 1.25 J/m².", "The remaining notes are on the crystal's structure and ground state.", "The magnetic order is undecided, since the lowest states are too close to rank with confidence.", "The gap depends on the order: in r²SCAN and on the same k-points, another state, with opposed spins and no net moment, has a gap of 0.30 eV.", "Without a U, the gap in r²SCAN of a compound with moments on an open d shell can be several times too narrow.", "The ground state leaves out spin–orbit coupling, which is strong on Rh, and can change or remove the moments, and with them the order and any gap."]}, "run_times": {"this_property": ["The learned potential PET-OMat, first guess at the structure, which DFT may not use (20 atoms): 9 s on 4 vCPUs (AMD EPYC).", "The learned potential PET-OMat, screening and relaxations of candidate slabs, 3 runs (at most 96 atoms): from 2.0 min (1 face) to 6.5 min (14 faces) on 16 vCPUs (AMD EPYC), summing to 11 min.", "r²SCAN relaxation in a fixed cell, 4 runs (spin-polarised, cell with vacuum): from 4.9 min (40 atoms, 35 k-points, 14 steps) to 7.8 min (80 atoms, 20 k-points, 9 steps) on 16 vCPUs (AMD EPYC), summing to 24 min.", "r²SCAN relaxation in a fixed cell (40 atoms, 35 k-points, spin-polarised, cell with vacuum, 8 steps): 11 s on one H100 GPU.", "r²SCAN single point, 7 runs (spin-polarised): from 46 s (20 atoms, 840 k-points) to 5.4 min (40 atoms, 100 k-points, cell with vacuum) on 16 vCPUs, summing to 18 min.", "r²SCAN single point (80 atoms, 35 k-points, spin-polarised, cell with vacuum): 10 s on one H100 GPU.", "r²SCAN single point with band energies, 2 runs (40 atoms, 70 k-points, bands at 29 k-points, spin-polarised, cell with vacuum): 4.9 to 6.0 min each on 16 vCPUs (AMD EPYC).", "Together these used 17 vCPU-hours and 20 s of an H100.", "These runs were for 5 cuts of its faces together."]}}